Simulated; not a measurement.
{"title": "Co-reactant's ligand exchange, on α-cristobalite SiO₂(101) with 4.9 single silanols per nm²: first InEt₃ binds at O–H and loses Et as C₂H₆; and in this step NH₃ replaces the grafted group's Et with NH₂, releasing C₂H₆", "sort": "co-reactant's ligand exchange", "process": "Steps of this sort occur in a co-reactant's half-cycle of atomic layer deposition. These molecules and this surface are one of many combinations that were calculated for comparison, and need not be a working process.", "equation": "O–InEt₂* + NH₃ → O–InEt(NH₂)* + C₂H₆", "notation": "A star marks what is bound to the surface. The atoms before a grafted atom count the surface's hydrogens that its ligands have taken, and it may be bonded to more. Et is ethyl.", "surface": "α-cristobalite SiO₂(101) with 4.9 single silanols per nm², carrying the product of O–H* + InEt₃ → O–InEt₂* + C₂H₆. Its In atom is bonded to one O and one OH of the face's own", "molecules": ["InEt₃, triethylindium", "NH₃, ammonia", "C₂H₆, ethane"], "series": [{"series": "on α-cristobalite SiO₂(101) with 4.9 single silanols per nm²: first MEt₃ binds at O–H and loses Et as C₂H₆; and in this step NH₃ replaces the grafted group's Et with NH₂, releasing C₂H₆", "what_changes": "the central atom M", "here": "In"}, {"series": "on α-cristobalite SiO₂(101) with 4.9 single silanols per nm²: first InL₃ binds at O–H and loses L as HL; and in this step NH₃ replaces the grafted group's L with NH₂, releasing HL", "what_changes": "the ligand L", "here": "Et"}, {"series": "on α-cristobalite SiO₂(101) with 4.9 single silanols per nm²: first InEt₃ binds at O–H and loses Et as C₂H₆; and in this step HY replaces the grafted group's Et with Y, releasing C₂H₆", "what_changes": "the molecule HY", "here": "NH₃"}], "method": {"slab": "The slab was cut from the bulk crystal, with two sheets of tetrahedra. Its lowest layers are held at the bulk's places, and their cut bonds are capped with H. Its top was annealed with the learned potential PET-MAD-S 1.6, and r²SCAN+rVV10 then chose among several forms. The cell has r²SCAN+rVV10's own lattice constants. For this record DFT relaxed all but the 40 held atoms of the slab's 126 (InSi₃₂C₄H₂₅O₆₄), in a periodic cell of 12.86 by 12.86 Å at 99° (1.63 nm²) that is 25 Å high. Any DFT that went into making the slab beforehand, as for its lattice constants, was done in our DFT code, another plane-wave PAW code.", "dft": "Plane-wave PAW DFT in VASP 6.6.1, with a cutoff of 500 eV, the Γ point alone, Gaussian smearing of 0.01 eV and a dipole correction. Each gas is one molecule in a box, at the same cutoff. The PAW datasets are VASP's C_GW_new, H_GW, In_d, N_GW_new, O_GW_new and Si, whose projectors are applied in real space on slabs. Structures were converged on r²SCAN+rVV10's own forces, to 0.03 eV/Å unless a doubt says otherwise, by our optimiser, in which a learned potential only chooses the next point. Each energy is then a single point from a fresh start, with its total moment held at a whole number. Where a closed shell on a slab had orbitals that polarise easily, or a narrow gap, a start with opposed moments was tried too, and a triplet if that won, if the gap was narrow or, in r²SCAN+rVV10, if one atom had filled and empty levels close together. A molecule with a small gap was tried at other total moments. Other methods began from r²SCAN+rVV10's moments, and on a slab kept an open shell's total. The lowest state is given, and that search can miss a lower one. The values in HSE06-D3(BJ), rev-vdW-DF2 and RPBE are such single points on r²SCAN+rVV10's structures, and not those methods' own minima or saddles. RPBE has no dispersion term, so can put a state that dispersion binds, as it does a large adsorbed molecule, far too high. Short launches in RPBE start each run, seed its spins, and print the charges of r²SCAN+rVV10's orbitals, which they then hold still. Their energies and forces, of which VASP can warn, aren't used.", "search": "Paths were searched with the potential PET-MAD (PET-MAD-S 1.6, learned from r²SCAN without spin), with D3(BJ) added. From 6 choices of reacting atoms it relaxed 201 poses with the bonds half made, tried to climb from 34 of them to saddles, and drove the bonds from 20 other starts, and found 40 paths, repeats included. The choices were of these sorts: at the grafted In, with the molecule's hydrogen going straight to the Et; at the grafted In, with the molecule's proton passed on by an OH bonded to one Si; at the grafted In, with the molecule's proton passed on by an OH bonded to one In and one Si. A second learned potential made 153 further searches for saddles and relaxed 200 poses of the adsorbed gas. 6 of the lowest paths were then tried in DFT. The record gives one that runs downhill from the gas if there is one, and otherwise the lowest, preferring those without side reactions. Each saddle has a negative curvature in DFT, and was followed down on both sides. A lower path, or another reaction altogether, may exist. Any barrier between the gas and the path's start wasn't searched for in DFT.", "clusters": "A value “on a cluster” is the slab's in HSE06-D3(BJ), plus the named method's less HSE06-D3(BJ)'s on C3H20InNO3Si2, which is cut from each structure around the reacting atoms, with H on its 8 cut bonds. A gas is its own cluster. Those runs are PySCF's, all-electron and scalar-relativistic (X2C), with density fitting and no counterpoise correction. The functionals are in x2c-TZVPPall with added diffuse functions, and the VV10 and rVV10 terms are evaluated on densities that were converged without them. CCSD(T) is on restricted Hartree–Fock orbitals in x2c-TZVPPall, with a frozen core, and without the empty natural orbitals that MP2 and HSE06 hardly fill. MP2 adds those orbitals and the step to x2c-QZVPPall with diffuse functions, without extrapolating. Whatever the cluster leaves out, such as most of a molecule's binding by dispersion, stays the hybrid's. As a test of the cut, the change from r²SCAN+rVV10 to HSE06-D3(BJ) in the barrier differs by 0.01 eV between cluster and slab, or 1% of that value. In six other cases, ωB97M-V's values on a cluster lay a mean 0.07 eV (6%) from its values on the whole slab in our DFT code, mostly binding more, and 0.19 eV (25%) for one adsorption.", "zero_point_terms": "They are harmonic, from the vibrations of 15 atoms at and around the reacting bonds, with all the others held. Each is for r²SCAN+rVV10's own states, and needn't suit a method whose value is between others. None is given for a value whose free molecule isn't wholly among those atoms. DFT's are from central differences of 0.03 Å, which soften the turning of an X–H, so that a free H₂'s or HF's reads up to about 200i cm⁻¹. "}, "known_errors": ["This sort of step missed our check against measurements. Against 4 measured apparent activation energies, of silanes with silica's OH and of water with Al–CH₃, with zero-point terms added, r²SCAN+rVV10 was off by 0.27 eV on average (31% of their mean size), and too low in 2. On the same structures the error was 0.26 eV (30%) in HSE06-D3(BJ), 0.28 eV (33%) in rev-vdW-DF2, 0.48 eV (56%) in RPBE. Of 5 differences over 0.3 eV between those cases, r²SCAN+rVV10 had the right sign in 3, and was off by 0.45 eV (55%) on average. One reference was measured in supercritical CO₂, and one is our slope through two measured rates. No barrier of a metal precursor, or on a nitride, was checked. As a rough test of energies, one molecule's ligand exchanges in r²SCAN+rVV10 released this share of a whole cycle's measured heat, which includes the film's condensation: 72% for Al₂O₃. These checks, and any counts of repeated searches, are from calculations in our DFT code, another code. On our DFT code's structures for 81 cases, VASP's barriers and energies differed from that code's by a mean 0.016 eV in r²SCAN+rVV10 (1.4% of their mean size), by 0.009 eV or less in HSE06-D3(BJ) and RPBE (under 1%), and by 0.031 eV in rev-vdW-DF2 (3%). In the 38 quickest of 64 cases that were repeated whole, r²SCAN+rVV10's values differed by a median 0.013 eV (1%). But three of those searches ended with another path or site, and had values up to fourfold, or 1.5 eV, apart.", "In 97 random steps of this kind, searched with one potential, a second search with twice the tries found a path more than 0.1 eV lower, or one with no barrier, in 16, where barriers averaged 0.9 eV. Three slower ones hadn't ended, and neither search can find a mechanism that wasn't among its routes.", "In our DFT code, a finer k-mesh moved barriers and reaction energies by under 0.01 eV on average (under 1%), and by 0.17 eV at most.", "Energies are electronic ones, extrapolated to no smearing, with no zero-point, thermal or entropy terms and no spin–orbit coupling. They hold for this slab and coverage, and the slab's size wasn't varied for this case."], "doubts": ["Some of these results are doubtful; see the notes after them."], "reacting_bonds": {"site_and_mechanism": "at the grafted In, with the molecule's proton passed on by an OH bonded to one Si", "bonds_to_form": ["In112–N127", "H128–O105", "H109–C121"], "bonds_to_break": ["N127–H128", "O105–H109", "In112–C121"]}, "outcome": "One saddle was found on the path.", "values": [{"quantity": "barrier", "definition": "The energy of the saddle less that of the adsorbed complex. The path itself starts 0.20 eV above the latter, and no barrier between those two was calculated.", "eV": {"r²SCAN+rVV10": 1.08, "CCSD(T) on a cluster": 1.36, "HSE06-D3(BJ)": 1.24, "rev-vdW-DF2": 1.14, "RPBE": 1.4, "ωB97M-V on a cluster": 1.29}, "agreement": "The slab's 3 methods with dispersion span 0.16 eV, or 15% of r²SCAN+rVV10's value.", "zero_point_term_to_add_eV": {"r²SCAN+rVV10": -0.14}}, {"quantity": "saddle's energy from the gas", "definition": "The energy of the saddle less that of the reactants apart. It's negative where the saddle lies below the gas's level.", "eV": {"r²SCAN+rVV10": 0.28, "CCSD(T) on a cluster": 0.54, "HSE06-D3(BJ)": 0.41, "rev-vdW-DF2": 0.4, "RPBE": 0.78, "ωB97M-V on a cluster": 0.49}, "agreement": "The slab's 3 methods with dispersion agree on the sign, and span 0.13 eV, or 46% of r²SCAN+rVV10's value. RPBE, without dispersion, has the same sign as r²SCAN+rVV10.", "zero_point_term_to_add_eV": {"r²SCAN+rVV10": -0.03}}, {"quantity": "reverse barrier", "definition": "The energy of the saddle less that of the path's end.", "eV": {"r²SCAN+rVV10": 1.19, "CCSD(T) on a cluster": 1.38, "HSE06-D3(BJ)": 1.28, "rev-vdW-DF2": 1.23, "RPBE": 1.4, "ωB97M-V on a cluster": 1.29}, "agreement": "The slab's 3 methods with dispersion span 0.09 eV, or 8% of r²SCAN+rVV10's value.", "zero_point_term_to_add_eV": {"r²SCAN+rVV10": -0.09}}, {"quantity": "adsorption energy", "definition": "The energy of the adsorbed complex less that of the reactants apart. It's negative where the gas binds. The value includes a change of the surface's own, in which O104–In112 parted. Only places near the reacting sites were searched.", "eV": {"r²SCAN+rVV10": -0.8, "CCSD(T) on a cluster": -0.82, "HSE06-D3(BJ)": -0.83, "rev-vdW-DF2": -0.73, "RPBE": -0.62, "ωB97M-V on a cluster": -0.8}, "agreement": "The slab's 3 methods with dispersion agree on the sign, and span 0.10 eV, or 12% of r²SCAN+rVV10's value. RPBE, without dispersion, has the same sign as r²SCAN+rVV10.", "zero_point_term_to_add_eV": {"r²SCAN+rVV10": 0.11}}, {"quantity": "reaction energy", "definition": "The energy of the products apart less that of the reactants apart. It's negative where the step releases energy. The surface after was relaxed from this path's end, and may not be in its lowest form.", "eV": {"r²SCAN+rVV10": -0.64, "CCSD(T) on a cluster": -0.59, "HSE06-D3(BJ)": -0.6, "rev-vdW-DF2": -0.59, "RPBE": -0.81, "ωB97M-V on a cluster": -0.55}, "agreement": "The slab's 3 methods with dispersion agree on the sign, and span 0.05 eV, or 8% of r²SCAN+rVV10's value. RPBE, without dispersion, has the same sign as r²SCAN+rVV10."}, {"quantity": "reaction energy to the lowest product found", "definition": "The same equation's energy, to the lowest product of a separate search over sites and conformers, which a learned potential proposed and DFT relaxed. No path to that product was calculated. This case's series take this value. Its route or site, before it relaxed: at the grafted In, with the molecule's proton passed on by an OH bonded to one Si. In it O97 is bonded to H128 and Si73; In112 is bonded to O98, N127, C121 and O104; N127 is bonded to H129, H130 and In112; H128 is bonded to O97.", "eV": {"r²SCAN+rVV10": -0.73, "HSE06-D3(BJ)": -0.66, "rev-vdW-DF2": -0.66, "RPBE": -0.81}, "agreement": "The slab's 3 methods with dispersion agree on the sign, and span 0.07 eV, or 10% of r²SCAN+rVV10's value. RPBE, without dispersion, has the same sign as r²SCAN+rVV10."}, {"quantity": "reaction energy before anything leaves", "definition": "The energy of the path's end less that of the reactants apart.", "eV": {"r²SCAN+rVV10": -0.91, "CCSD(T) on a cluster": -0.83, "HSE06-D3(BJ)": -0.86, "rev-vdW-DF2": -0.82, "RPBE": -0.62, "ωB97M-V on a cluster": -0.8}, "agreement": "The slab's 3 methods with dispersion agree on the sign, and span 0.09 eV, or 10% of r²SCAN+rVV10's value. RPBE, without dispersion, has the same sign as r²SCAN+rVV10.", "zero_point_term_to_add_eV": {"r²SCAN+rVV10": 0.06}}, {"quantity": "desorption energy of what leaves", "definition": "The energy of the products apart less that of the path's end. It includes the surface's relaxation afterwards, and no barrier to it was searched for.", "eV": {"r²SCAN+rVV10": 0.26, "CCSD(T) on a cluster": 0.25, "HSE06-D3(BJ)": 0.27, "rev-vdW-DF2": 0.23, "RPBE": -0.19, "ωB97M-V on a cluster": 0.25}, "agreement": "The slab's 3 methods with dispersion agree on the sign, and span 0.04 eV, or 15% of r²SCAN+rVV10's value. RPBE, without dispersion, has the opposite sign to r²SCAN+rVV10."}], "rate_constants": {"about": "log₁₀ of rates in s⁻¹ over one saddle at one site, by harmonic transition-state theory. Each takes its method's energies, and r²SCAN+rVV10's quantum vibrations of the atoms that the zero-point terms cover, with those under 50 cm⁻¹ raised to that. The spread is that of the methods with dispersion. It isn't the whole error, since tunnelling, other paths, anharmonic motion and the other atoms' entropy are left out. None is given where a barrier is too low for the theory, or from a molecule that the method binds by under 3kT. They haven't been checked against measurements, and aren't rates of growth or etching.", "tables": [{"of": "From the gas over the saddle. It's for a free site and an ideal gas at 1 Torr, and holds while adsorbed molecules mostly desorb again. None is given where they would mostly fill the site.", "rates": [{"celsius": 100, "log10_per_second": {"r²SCAN+rVV10": -0.7, "CCSD(T) on a cluster": -4.2, "HSE06-D3(BJ)": -2.5, "rev-vdW-DF2": -2.3, "RPBE": -7.4, "ωB97M-V on a cluster": -3.5}, "spread_in_decades": 3.5}, {"celsius": 200, "log10_per_second": {"r²SCAN+rVV10": 0.0, "CCSD(T) on a cluster": -2.7, "HSE06-D3(BJ)": -1.4, "rev-vdW-DF2": -1.3, "RPBE": -5.3, "ωB97M-V on a cluster": -2.2}, "spread_in_decades": 2.7}, {"celsius": 300, "log10_per_second": {"r²SCAN+rVV10": 0.5, "CCSD(T) on a cluster": -1.8, "HSE06-D3(BJ)": -0.6, "rev-vdW-DF2": -0.5, "RPBE": -3.9, "ωB97M-V on a cluster": -1.3}, "spread_in_decades": 2.3}, {"celsius": 400, "log10_per_second": {"r²SCAN+rVV10": 0.9, "CCSD(T) on a cluster": -1.0, "HSE06-D3(BJ)": -0.1, "rev-vdW-DF2": 0.0, "RPBE": -2.8, "ωB97M-V on a cluster": -0.7}, "spread_in_decades": 1.9}]}, {"of": "From the adsorbed complex over the saddle. The molecule can desorb instead, so this doesn't rank gases by how readily they react.", "rates": [{"celsius": 100, "log10_per_second": {"r²SCAN+rVV10": 0.0, "CCSD(T) on a cluster": -3.8, "HSE06-D3(BJ)": -2.2, "rev-vdW-DF2": -0.7, "RPBE": -4.3, "ωB97M-V on a cluster": -2.8}, "spread_in_decades": 3.8}, {"celsius": 200, "log10_per_second": {"r²SCAN+rVV10": 2.8, "CCSD(T) on a cluster": -0.2, "HSE06-D3(BJ)": 1.0, "rev-vdW-DF2": 2.2, "RPBE": -0.6, "ωB97M-V on a cluster": 0.5}, "spread_in_decades": 3.0}, {"celsius": 300, "log10_per_second": {"r²SCAN+rVV10": 4.5, "CCSD(T) on a cluster": 2.1, "HSE06-D3(BJ)": 3.1, "rev-vdW-DF2": 4.1, "RPBE": 1.7, "ωB97M-V on a cluster": 2.7}, "spread_in_decades": 2.4}, {"celsius": 400, "log10_per_second": {"r²SCAN+rVV10": 5.8, "CCSD(T) on a cluster": 3.7, "HSE06-D3(BJ)": 4.6, "rev-vdW-DF2": 5.4, "RPBE": 3.4, "ωB97M-V on a cluster": 4.2}, "spread_in_decades": 2.1}]}, {"of": "Backwards from the path's end over the saddle. The molecule can desorb instead, so this doesn't rank gases by how readily they react.", "rates": [{"celsius": 100, "log10_per_second": {"r²SCAN+rVV10": -2.0, "CCSD(T) on a cluster": -4.5, "HSE06-D3(BJ)": -3.2, "rev-vdW-DF2": -2.5, "RPBE": null, "ωB97M-V on a cluster": -3.4}, "spread_in_decades": 2.5}, {"celsius": 200, "log10_per_second": {"r²SCAN+rVV10": 1.2, "CCSD(T) on a cluster": -0.8, "HSE06-D3(BJ)": 0.3, "rev-vdW-DF2": 0.8, "RPBE": null, "ωB97M-V on a cluster": 0.1}, "spread_in_decades": 2.0}, {"celsius": 300, "log10_per_second": {"r²SCAN+rVV10": 3.3, "CCSD(T) on a cluster": 1.7, "HSE06-D3(BJ)": 2.6, "rev-vdW-DF2": 3.0, "RPBE": null, "ωB97M-V on a cluster": 2.4}, "spread_in_decades": 1.6}, {"celsius": 400, "log10_per_second": {"r²SCAN+rVV10": 4.8, "CCSD(T) on a cluster": 3.4, "HSE06-D3(BJ)": 4.2, "rev-vdW-DF2": 4.5, "RPBE": null, "ωB97M-V on a cluster": 4.0}, "spread_in_decades": 1.4}]}]}, "notes": ["HSE06-D3(BJ)'s exact exchange is on VASP's coarser grid (PRECFOCK = Fast). "], "states": {"about": "All of these are r²SCAN+rVV10's, unless a key names another method. An atom's number is its place in the cell, and a bonded neighbour is any atom within about 1.3 times the sum of the covalent radii, which at a saddle can be a mere contact. Energies count from the surface before the step, with any arriving gas far away. An imaginary wavenumber is from DFT's curvature along a direction that the optimiser's model gave, so its size is roughly a lower limit. Stiff vibrations are the harmonic ones above 1300 cm⁻¹, of the atoms around the reacting bonds alone. A slab's gap and edges are those of the whole thin slab at its k-points, surface states and underside included, so they aren't the material's own. Where a molecule has no bound empty level, its LUMO is a state of its box. The dipole is the whole cell's, and is positive where its positive end is on top. Bader's charges are from VASP's smooth valence density, in basins that critic2 found, and in tests lay up to 0.23 e from those of our DFT code (about 6% of Si's, and 10% of H's). ", "in_order": [{"state": "the surface before the step", "is": "a minimum", "lengths_Å": {"H109–C121": 3.0, "O105–H109": 0.98, "In112–C121": 2.16}, "stiff_vibrations_per_cm": [1448, 3033, 3084, 3458], "bonded_neighbours_Å": {"O105": "H109 0.98, Si82 1.63", "H109": "O105 0.98", "In112": "O98 2.14, O104 2.45, C114 2.16, C121 2.16", "C121": "H125 1.09, H126 1.09, C120 1.53, In112 2.16"}, "bader_charges_e": {"O105": -1.5, "H109": 0.7, "In112": 1.36, "C121": -0.35}, "gap_eV": {"r²SCAN+rVV10": 4.57, "HSE06-D3(BJ)": 5.28}, "band_edges_from_the_vacuum_eV": {"r²SCAN+rVV10": {"highest_filled": -5.93, "lowest_empty": -1.36}, "HSE06-D3(BJ)": {"highest_filled": -6.46, "lowest_empty": -1.17}}, "dipole_e_Å": 0.19}, {"state": "the arriving gas", "is": "a molecule of NH₃", "lengths_Å": {"N127–H128": 1.01}, "stiff_vibrations_per_cm": [1663, 1665, 3449, 3570, 3574], "bonded_neighbours_Å": {"N127": "H129 1.01, H128 1.01, H130 1.01", "H128": "N127 1.01"}, "bader_charges_e": {"N127": -1.23, "H128": 0.41}, "homo_lumo_gap_eV": {"r²SCAN+rVV10": 6.21, "HSE06-D3(BJ)": 6.75}}, {"state": "the adsorbed complex", "is": "a minimum off the path, the lowest that was found with the gas whole, which may lie at another site", "energy_eV": -0.8, "lengths_Å": {"N127–H128": 1.02, "N127–In112": 2.33, "H129–O104": 1.98}, "bonded_neighbours_Å": {"O104": "H108 0.96, Si81 1.64", "In112": "O98 2.14, C121 2.17, C114 2.17, N127 2.33", "N127": "H130 1.02, H128 1.02, H129 1.02, In112 2.33", "H128": "N127 1.02", "H129": "N127 1.02"}, "bader_charges_e": {"O104": -1.44, "In112": 1.35, "N127": -1.3, "H128": 0.46, "H129": 0.51, "sum over the atoms from the gas": 0.12}, "gap_eV": {"r²SCAN+rVV10": 4.44, "HSE06-D3(BJ)": 5.06}, "dipole_e_Å": 0.46, "other_bonds_since_the_reactants": "O104–In112 parted"}, {"state": "the path's start", "is": "a minimum", "energy_eV": -0.6, "lengths_Å": {"In112–N127": 2.45, "H128–O105": 3.3, "H109–C121": 2.92, "N127–H128": 1.02, "O105–H109": 0.98, "In112–C121": 2.17}}, {"state": "the saddle", "is": "a saddle", "energy_eV": 0.28, "lengths_Å": {"In112–N127": 2.32, "H128–O105": 1.86, "H109–C121": 1.38, "N127–H128": 1.03, "O105–H109": 1.29, "In112–C121": 2.38}, "angles_deg": {"H128–N127–In112": 98, "C121–In112–N127": 91, "N127–H128–O105": 146, "H109–O105–H128": 83, "O105–H109–C121": 162, "In112–C121–H109": 70}, "imaginary_wavenumber_per_cm": 1186, "bonded_neighbours_Å": {"O105": "Si82 1.59", "H109": "C121 1.38", "In112": "O98 2.03, C114 2.16, C121 2.38, N127 2.32", "C121": "H125 1.10, H126 1.10, H109 1.38, C120 1.54, In112 2.38", "N127": "H130 1.01, H129 1.02, H128 1.03, In112 2.32", "H128": "N127 1.03"}, "bader_charges_e": {"O105": -1.49, "H109": 0.41, "In112": 1.57, "C121": -0.3, "N127": -1.37, "H128": 0.54}, "gap_eV": {"r²SCAN+rVV10": 4.85, "HSE06-D3(BJ)": 5.55}, "dipole_e_Å": 0.72}, {"state": "the path's end", "is": "a minimum", "energy_eV": -0.91, "lengths_Å": {"In112–N127": 2.09, "H128–O105": 1.04, "H109–C121": 1.1, "N127–H128": 1.58, "O105–H109": 4.83, "In112–C121": 4.61}, "bonded_neighbours_Å": {"O105": "H128 1.04, Si82 1.60", "H109": "C121 1.10", "In112": "O98 2.04, O104 2.37, N127 2.09, C114 2.15", "C121": "H126 1.09, H125 1.09, H109 1.10, C120 1.52", "N127": "H129 1.02, H130 1.02, In112 2.09", "H128": "O105 1.04"}, "bader_charges_e": {"O105": -1.52, "H109": -0.07, "In112": 1.55, "C121": 0.06, "N127": -1.35, "H128": 0.67}, "gap_eV": {"r²SCAN+rVV10": 4.93, "HSE06-D3(BJ)": 5.72}, "dipole_e_Å": 0.43}, {"state": "the surface after the step", "is": "a minimum", "lengths_Å": {"In112–N127": 2.09, "H128–O105": 1.03, "N127–H128": 1.6}, "stiff_vibrations_per_cm": [1318, 1556, 2458, 3448, 3532], "bonded_neighbours_Å": {"O105": "H128 1.03, Si82 1.60", "In112": "O98 2.04, O104 2.37, N127 2.09, C114 2.15", "N127": "H129 1.02, H130 1.02, In112 2.09", "H128": "O105 1.03"}, "bader_charges_e": {"O105": -1.52, "In112": 1.55, "N127": -1.36, "H128": 0.67}, "gap_eV": {"r²SCAN+rVV10": 4.92, "HSE06-D3(BJ)": 5.67}, "band_edges_from_the_vacuum_eV": {"r²SCAN+rVV10": {"highest_filled": -6.27, "lowest_empty": -1.35}, "HSE06-D3(BJ)": {"highest_filled": -6.89, "lowest_empty": -1.22}}, "dipole_e_Å": 0.44}, {"state": "the leaving gas", "is": "a molecule of C₂H₆", "lengths_Å": {"H109–C121": 1.09}, "stiff_vibrations_per_cm": [1403, 1495, 1497, 3023, 3089, 3093], "bonded_neighbours_Å": {"H109": "C121 1.09", "C121": "H126 1.09, H109 1.09, H125 1.09, C120 1.52"}, "bader_charges_e": {"H109": -0.03, "C121": 0.1}, "homo_lumo_gap_eV": {"r²SCAN+rVV10": 8.33, "HSE06-D3(BJ)": 8.75}}]}, "structures": {"about": "Positions in Å of the reacting groups and the atoms that hold them, with the vacuum along +z. The slab is periodic in its plane, so two bonded atoms may be printed a cell apart. The minima and saddles are r²SCAN+rVV10's.", "the path's start": "Si82 3.30 2.70 12.70; O98 3.42 -1.16 13.81; O104 6.78 -1.23 14.14; O105 2.93 1.86 14.05; H109 3.19 0.91 14.03; In112 4.54 -1.25 15.64; C114 5.07 -3.25 16.30; C120 6.06 1.55 15.68; C121 4.94 0.76 16.36; H122 7.01 1.01 15.71; H123 5.83 1.75 14.62; H124 6.21 2.52 16.15; H125 4.00 1.32 16.31; H126 5.17 0.63 17.42; N127 2.22 -1.32 16.44; H128 1.74 -0.63 15.87; H129 1.83 -2.22 16.18; H130 1.99 -1.15 17.41", "the saddle": "Si82 3.37 2.69 12.84; O98 3.29 -1.33 13.77; O104 6.74 -1.15 14.19; O105 3.25 2.00 14.27; H109 4.25 1.51 14.94; In112 4.30 -0.74 15.42; C114 4.96 -2.33 16.73; C120 6.16 2.49 15.23; C121 5.29 1.39 15.85; H122 6.58 2.18 14.27; H123 5.56 3.39 15.04; H124 6.98 2.76 15.89; H125 4.79 1.74 16.76; H126 6.01 0.62 16.19; N127 2.22 0.08 16.00; H128 2.26 0.95 15.45; H129 1.54 -0.53 15.55; H130 1.92 0.28 16.94", "the path's end": "Si82 3.30 2.79 12.80; O98 3.39 -1.38 13.85; O104 6.79 -1.25 14.10; O105 2.90 2.14 14.21; H109 7.67 2.49 14.91; In112 4.77 -1.16 15.34; C114 4.97 -2.95 16.52; C120 9.61 2.24 15.84; C121 8.11 1.99 15.77; H122 10.12 1.86 14.95; H123 9.84 3.31 15.92; H124 10.06 1.74 16.70; H125 7.61 2.38 16.67; H126 7.89 0.93 15.70; N127 4.77 0.92 15.57; H128 3.61 1.63 14.77; H129 4.78 1.20 16.55; H130 5.63 1.32 15.18"}, "notes_on_the_results": {"doubts": ["Another proposed path, which might be lower, came to nothing in DFT. What stays took another site."]}, "run_times": ["search for the lowest product with the learned potential PET-MAD and D3(BJ), 2 runs (130 to 134 atoms): 459 to 887 s each on 16 vCPUs (AMD EPYC).", "first guesses at the step's saddles with the learned potential PET-MAD and D3(BJ), 2 runs (130 to 134 atoms): 514 to 797 s each on 16 vCPUs (AMD EPYC).", "relaxations with a learned potential, and not DFT, 3 runs (122 to 130 atoms): 23 to 57 s each on one shared H100.", "checks of the proposed structures with the learned potential PET-MAD and D3(BJ), 3 runs (130 to 134 atoms): 56 to 458 s each on 8 vCPUs (AMD EPYC).", "search for the step's paths with the learned potential PET-MAD and D3(BJ) (130 atoms): 7,171 s on 16 vCPUs (AMD EPYC).", "searches for saddles and their ends with a learned potential, and not DFT, 3 runs (130 atoms): 26 to 130 s each on one shared H100.", "single points of a molecule or a capped cluster in HSE06-D3(BJ), ωB97M-V, r²SCAN+rVV10, in a triple-zeta basis, in PySCF, 4 runs (4 to 26 atoms): 7 to 227 s each on 8 vCPUs (Intel Xeon).", "CCSD(T) of a molecule or a capped cluster in a triple-zeta basis, with MP2 in a quadruple-zeta one, in PySCF, 2 runs (22 to 26 atoms): 1,148 to 2,333 s each on 16 vCPUs (AMD EPYC).", "CCSD(T) of a molecule or a capped cluster in a triple-zeta basis, with MP2 in a quadruple-zeta one, in PySCF, 2 runs (4 to 8 atoms): 7 to 12 s each on 8 vCPUs (Intel Xeon).", "single points of a molecule or a capped cluster in HSE06-D3(BJ), ωB97M-V, r²SCAN+rVV10, in a triple-zeta basis, in PySCF, 3 runs (30 atoms): 210 to 268 s each on 16 vCPUs (AMD EPYC, Intel Xeon).", "CCSD(T) of a molecule or a capped cluster in a triple-zeta basis, with MP2 in a quadruple-zeta one, in PySCF, in which at least one calculation stopped for want of memory, 3 runs (30 atoms): 99 to 140 s each on 16 vCPUs (AMD EPYC, Intel Xeon).", "CCSD(T) of a molecule or a capped cluster in a triple-zeta basis, with MP2 in a quadruple-zeta one, in PySCF, 3 runs (30 atoms): 1,915 to 2,401 s each on 32 vCPUs (AMD EPYC, Intel Xeon)."]}